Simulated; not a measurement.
{"material": "La₀.₅Bi₀.₅GaO₃/La₀.₅Y₀.₅ScO₃ on SrTiO₃(001)", "family": "junctions of perovskite oxides", "design": {"substrate": "SrTiO3", "face": "001", "first": "La0.5Bi0.5GaO3", "second": "La0.5Y0.5ScO3"}, "junction": "La₀.₅Bi₀.₅GaO₃/La₀.₅Y₀.₅ScO₃ on SrTiO₃(001)", "structure": "perovskite", "substrate": "SrTiO₃", "face": "(001)", "method": {"program": "dft", "version": "0.2.0 for most permittivities and relaxations of superlattices", "settings": "PAW at 520 eV. Each layer is relaxed in r²SCAN as a strained bulk crystal. Its band edges are those of a dielectric-dependent hybrid, which is PBE0 with its share of exact exchange set once to the inverse of the layer's electronic permittivity in r²SCAN. r²SCAN adds the shifts from a finer k-mesh and from spin–orbit coupling. The potentials at the atoms of an r²SCAN superlattice line up the two layers, whose middles are held while the interfaces relax, and the barriers are the mean of its two interfaces'."}, "check_against_measurements": {"summary": "The barrier for holes was compared with five measured junctions (Schafranek et al., 2011; Treske et al., 2015; Baniecki et al., 2017; Kim et al., 2019; Hoffmann et al., 2026), which are too few for a verdict. Two of the five are photoemission values that their authors think 0.3 and 0.4 eV too small, and two more junctions were left out since laboratories disagree. Its mean error was 0.58 eV in a value, more than the measured values' mean size of 0.34 eV, and 0.43 eV in a change between two junctions, which beats predicting no change (0.73 eV) only through one of the five. Two barriers calculated as 1.1 eV were measured as 0.16 and 0.30 eV, and one calculated as −0.54 eV as 0.15 eV. HSE06, which hadn't been chosen beforehand, did better on the same five, with 0.37 eV in a value and 0.16 eV in a change. The barrier for electrons did worse than predicting no change, with a mean error of 1.2 eV on six junctions, whose values were derived from valence offsets and gaps, or from tunnelling fits that their authors call underestimates (Kim et al., 2017 and 2019; Cho et al., 2021). Alloys and the gaps are unchecked.", "properties": {"barrier for holes": {"bar": "missed, with too few cases, an error in a change of 0.43 eV, against a bar of 0.35 and 0.73 for predicting no change, and an error in a value of 0.58 eV, against a bar of 0.17", "least_change_taken_as_resolved": "0.75 eV"}}, "failed": {"barrier for electrons": "an error in a change of 0.83 eV, against a bar of 0.13 and 0.27 for predicting no change"}}, "warnings": "An alloy is one small ordered cell, the interfaces are undoped, and the atoms don't vibrate. Whether a layer could be grown, or would relax its strain, separate or take another structure, is untested. Each bulk layer keeps a centre of inversion, so a ferroelectric is calculated unpolarised. The superlattice's free planes can polarise. In five junctions with a titanate, barring their moves in the plane changed the r²SCAN line-up by up to 0.05 eV. Relaxed in the DFT code's r²SCAN, eleven alloys' lattice constants lay from 0.1% below to 0.8% above the interpolated ones, so an alloy's strains can be out by that much. Two B cations in equal amounts are in rock-salt order, whose gap may be far from a random alloy's. The layers share an AO plane at one interface and a BO₂ plane at the other, and the barriers are the mean of the two. Those planes leave no charge even where the cations' valences differ, so any electron gas is left out.", "definitions": "The barrier for electrons is the second layer's conduction edge less the first's, and that for holes is the first's valence edge less the second's. Of the four methods, the last is the result, and the only one that the check against measurements speaks of. The substrate only sets the lattice in the plane. Strain is positive under tension, against a lattice that in an alloy is interpolated linearly between calculated ones.", "barriers_from_the_first_layer_into_the_second_eV": {"r²SCAN": {"electrons": 0.391, "holes": 0.339}, "HSE06": {"electrons": 0.77, "holes": 0.497}, "dielectric-dependent hybrid": {"electrons": 0.837, "holes": 0.659}, "that hybrid with spin–orbit coupling": {"electrons": 1.608, "holes": 0.648}}, "calculated_alignment": "straddling (type I)", "layers": [{"material": "La₀.₅Bi₀.₅GaO₃", "is_an_ordered_model_of_an_alloy": true, "strains_along_the_cell_vectors_in_the_plane_percent": [0.49, 0.49], "principal_strains_in_the_plane_percent": [0.49, 0.49], "strain_along_the_growth_percent": -0.27, "mean_bonds_A": {"Ga–O": 1.994}, "mean_B_O_B_angles_degrees": {"in the plane": 155.7, "across the plane": 154.7}, "electronic_permittivity_r2scan": 5.34, "share_of_exact_exchange": 0.187, "orbitals_of_the_edges_r2scan": {"valence": {"O 2p": 0.842, "La 4f": 0.006, "Bi 6s": 0.133}, "conduction": {"O 2s": 0.064, "O 2p": 0.126, "Ga 4p": 0.023, "La 5d": 0.084, "La 4f": 0.074, "Bi 6p": 0.623}}, "gap_eV": {"r²SCAN": 3.876, "HSE06": 4.637, "dielectric-dependent hybrid": 4.872, "that hybrid with spin–orbit coupling": 4.11}, "structure_before_relaxing_A": {"symbols": ["O", "O", "O", "O", "O", "O", "O", "O", "O", "O", "O", "O", "Ga", "Ga", "Ga", "Ga", "La", "Bi", "La", "Bi"], "cell": [[5.524, 0.0, 0.0], [0.0, 5.524, 0.0], [0.0, 0.0, 7.751179]], "positions": [[1.2429, 1.5191, -0.193778], [4.0049, 1.2429, 0.193778], [1.5191, 4.2811, -0.193778], [4.2811, 4.0049, 0.193778], [0.276202, 0.0, 1.937795], [2.485798, 2.762, 1.937795], [1.2429, 1.5191, 4.069367], [4.0049, 1.2429, 3.681812], [1.5191, 4.2811, 4.069367], [4.2811, 4.0049, 3.681812], [-0.276202, 0.0, 5.813384], [3.038202, 2.762, 5.813384], [0.0, 0.0, 0.0], [2.762, 2.762, 0.0], [0.0, 0.0, 3.87559], [2.762, 2.762, 3.87559], [2.762, 0.0, 1.937795], [0.0, 2.762, 1.937795], [2.762, 0.0, 5.813384], [0.0, 2.762, 5.813384]]}, "structure_after_relaxing_A": {"symbols": ["O", "O", "O", "O", "O", "O", "O", "O", "O", "O", "O", "O", "Ga", "Ga", "Ga", "Ga", "La", "Bi", "La", "Bi"], "cell": [[5.524, 0.0, 0.0], [0.0, 5.524, 0.0], [0.0, 0.0, 7.752802]], "positions": [[1.173041, 1.588427, 7.430064], [3.931192, 1.172558, 0.276139], [1.592808, 4.351442, 7.476663], [4.350959, 3.935573, 0.322739], [0.384519, 0.153914, 1.938201], [2.308434, 2.808097, 1.938201], [1.173041, 1.588427, 4.19914], [3.931192, 1.172558, 3.600262], [1.592808, 4.351442, 4.15254], [4.350959, 3.935573, 3.553663], [5.139481, -0.153914, 5.814602], [3.215566, 2.715903, 5.814602], [-0.0, -0.0, -0.0], [2.762, 2.762, -0.0], [-0.0, -0.0, 3.876401], [2.762, 2.762, 3.876401], [2.804099, -0.182263, 1.938201], [-0.015838, 2.518895, 1.938201], [2.719901, 0.182263, 5.814602], [0.015838, 3.005105, 5.814602]]}}, {"material": "La₀.₅Y₀.₅ScO₃", "is_an_ordered_model_of_an_alloy": true, "strains_along_the_cell_vectors_in_the_plane_percent": [-2.28, -2.28], "principal_strains_in_the_plane_percent": [-2.28, -2.28], "strain_along_the_growth_percent": 2.45, "mean_bonds_A": {"Sc–O": 2.086}, "mean_B_O_B_angles_degrees": {"in the plane": 143.7, "across the plane": 145.1}, "electronic_permittivity_r2scan": 4.5, "share_of_exact_exchange": 0.222, "orbitals_of_the_edges_r2scan": {"valence": {"O 2p": 0.953, "La 5p": 0.012, "La 5d": 0.013, "Y 4d": 0.013}, "conduction": {"O 2p": 0.041, "Sc 3d": 0.682, "La 5d": 0.116, "La 4f": 0.143, "Y 4d": 0.017}}, "gap_eV": {"r²SCAN": 4.606, "HSE06": 5.904, "dielectric-dependent hybrid": 6.369, "that hybrid with spin–orbit coupling": 6.366}, "structure_before_relaxing_A": {"symbols": ["O", "O", "O", "O", "O", "O", "O", "O", "O", "O", "O", "O", "Sc", "Sc", "Sc", "Sc", "La", "Y", "La", "Y"], "cell": [[5.524, 0.0, 0.0], [0.0, 5.524, 0.0], [0.0, 0.0, 8.106505]], "positions": [[1.2429, 1.5191, -0.202651], [4.0049, 1.2429, 0.202651], [1.5191, 4.2811, -0.202651], [4.2811, 4.0049, 0.202651], [0.276216, 0.0, 2.026626], [2.485784, 2.762, 2.026626], [1.2429, 1.5191, 4.255904], [4.0049, 1.2429, 3.850601], [1.5191, 4.2811, 4.255904], [4.2811, 4.0049, 3.850601], [-0.276216, 0.0, 6.079879], [3.038216, 2.762, 6.079879], [0.0, 0.0, 0.0], [2.762, 2.762, 0.0], [0.0, 0.0, 4.053253], [2.762, 2.762, 4.053253], [2.762, 0.0, 2.026626], [0.0, 2.762, 2.026626], [2.762, 0.0, 6.079879], [0.0, 2.762, 6.079879]]}, "structure_after_relaxing_A": {"symbols": ["O", "O", "O", "O", "O", "O", "O", "O", "O", "O", "O", "O", "Sc", "Sc", "Sc", "Sc", "La", "Y", "La", "Y"], "cell": [[5.524, 0.0, 0.0], [0.0, 5.524, 0.0], [0.0, 0.0, 8.191244]], "positions": [[1.080465, 1.686307, 7.646331], [3.872689, 1.1142, 0.448988], [1.651311, 4.4098, 7.742255], [4.443535, 3.837693, 0.544913], [0.519172, 0.286099, 2.047811], [2.080439, 2.890393, 2.047811], [1.080465, 1.686307, 4.640535], [3.872689, 1.1142, 3.646633], [1.651311, 4.4098, 4.54461], [4.443535, 3.837693, 3.550709], [5.004828, -0.286099, 6.143433], [3.443561, 2.633607, 6.143433], [0.0, -0.0, -0.0], [2.762, 2.762, -0.0], [0.0, -0.0, 4.095622], [2.762, 2.762, 4.095622], [2.821153, -0.246519, 2.047811], [-0.108766, 2.486985, 2.047811], [2.702847, 0.246519, 6.143433], [0.108766, 3.037015, 6.143433]]}}], "superlattice": {"thicknesses_A": {"La₀.₅Bi₀.₅GaO₃": 21.3, "La₀.₅Y₀.₅ScO₃": 26.6}, "atoms_held": [1, 3, 6, 8, 11, 14, 17, 20, 23, 26, 29, 31, 34, 36, 39, 42, 45, 48, 51, 53, 56, 59, 63, 66, 70, 73, 76, 79, 82, 85, 89, 92, 95, 98, 102, 105, 108, 111, 115, 118], "structure_before_relaxing_A": {"symbols": ["O", "O", "O", "O", "O", "O", "O", "O", "O", "O", "O", "O", "O", "O", "O", "O", "O", "O", "O", "O", "O", "O", "O", "O", "O", "O", "O", "O", "O", "O", "O", "O", "O", "Ga", "Ga", "Ga", "Ga", "Ga", "Ga", "Ga", "Ga", "Ga", "Ga", "Ga", "La", "La", "La", "Bi", "Bi", "Bi", "La", "La", "Bi", "Bi", "Bi", "O", "O", "O", "O", "O", "O", "O", "O", "O", "O", "O", "O", "O", "O", "O", "O", "O", "O", "O", "O", "O", "O", "O", "O", "O", "O", "O", "O", "O", "O", "O", "O", "O", "O", "O", "O", "O", "O", "O", "Sc", "Sc", "Sc", "Sc", "Sc", "Sc", "Sc", "Sc", "Sc", "Sc", "Sc", "Sc", "Sc", "La", "La", "La", "Y", "Y", "Y", "La", "La", "La", "La", "Y", "Y", "Y"], "cell": [[5.524, 0.0, 0.0], [0.0, 5.524, 0.0], [0.0, 0.0, 47.941748]], "positions": [[1.173041, 1.588427, 47.61901], [1.173041, 1.588427, 7.430064], [1.173041, 1.588427, 15.182866], [3.931192, 1.172558, 8.028941], [3.931192, 1.172558, 15.781743], [1.592808, 4.351442, 47.665609], [1.592808, 4.351442, 7.476663], [1.592808, 4.351442, 15.229465], [4.350959, 3.935573, 8.075541], [4.350959, 3.935573, 15.828343], [0.384519, 0.153914, 1.938201], [0.384519, 0.153914, 9.691003], [0.384519, 0.153914, 17.443805], [2.308434, 2.808097, 1.938201], [2.308434, 2.808097, 9.691003], [2.308434, 2.808097, 17.443805], [1.173041, 1.588427, 4.19914], [1.173041, 1.588427, 11.951942], [1.173041, 1.588427, 19.704744], [3.931192, 1.172558, 3.600262], [3.931192, 1.172558, 11.353064], [3.931192, 1.172558, 19.105866], [1.592808, 4.351442, 4.15254], [1.592808, 4.351442, 11.905342], [1.592808, 4.351442, 19.658144], [4.350959, 3.935573, 3.553663], [4.350959, 3.935573, 11.306465], [4.350959, 3.935573, 19.059267], [5.139481, 5.370086, 5.814602], [5.139481, 5.370086, 13.567404], [3.215566, 2.715903, 5.814602], [3.215566, 2.715903, 13.567404], [3.215566, 2.715903, 21.320206], [0.0, 0.0, -0.0], [0.0, 0.0, 7.752802], [0.0, 0.0, 15.505604], [2.762, 2.762, 7.752802], [2.762, 2.762, 15.505604], [0.0, 0.0, 3.876401], [0.0, 0.0, 11.629203], [0.0, 0.0, 19.382005], [2.762, 2.762, 3.876401], [2.762, 2.762, 11.629203], [2.762, 2.762, 19.382005], [2.804099, 5.341737, 1.938201], [2.804099, 5.341737, 9.691003], [2.804099, 5.341737, 17.443805], [5.508162, 2.518895, 1.938201], [5.508162, 2.518895, 9.691003], [5.508162, 2.518895, 17.443805], [2.719901, 0.182263, 5.814602], [2.719901, 0.182263, 13.567404], [0.015838, 3.005105, 5.814602], [0.015838, 3.005105, 13.567404], [0.015838, 3.005105, 21.320206], [1.080465, 1.686307, 22.823104], [1.080465, 1.686307, 31.014348], [1.080465, 1.686307, 39.205592], [3.872689, 1.1142, 23.817005], [3.872689, 1.1142, 32.008249], [3.872689, 1.1142, 40.199493], [3.872689, 1.1142, 0.448988], [1.651311, 4.4098, 22.919028], [1.651311, 4.4098, 31.110272], [1.651311, 4.4098, 39.301516], [4.443535, 3.837693, 23.91293], [4.443535, 3.837693, 32.104174], [4.443535, 3.837693, 40.295418], [4.443535, 3.837693, 0.544913], [0.519172, 0.286099, 25.415828], [0.519172, 0.286099, 33.607072], [0.519172, 0.286099, 41.798316], [2.080439, 2.890393, 25.415828], [2.080439, 2.890393, 33.607072], [2.080439, 2.890393, 41.798316], [1.080465, 1.686307, 28.008552], [1.080465, 1.686307, 36.199796], [1.080465, 1.686307, 44.39104], [3.872689, 1.1142, 27.01465], [3.872689, 1.1142, 35.205894], [3.872689, 1.1142, 43.397138], [1.651311, 4.4098, 27.912627], [1.651311, 4.4098, 36.103871], [1.651311, 4.4098, 44.295115], [4.443535, 3.837693, 26.918726], [4.443535, 3.837693, 35.10997], [4.443535, 3.837693, 43.301214], [5.004828, 5.237901, 21.320206], [5.004828, 5.237901, 29.51145], [5.004828, 5.237901, 37.702694], [5.004828, 5.237901, 45.893938], [3.443561, 2.633607, 29.51145], [3.443561, 2.633607, 37.702694], [3.443561, 2.633607, 45.893938], [0.0, 0.0, 23.368017], [0.0, 0.0, 31.559261], [0.0, 0.0, 39.750505], [2.762, 2.762, 23.368017], [2.762, 2.762, 31.559261], [2.762, 2.762, 39.750505], [2.762, 2.762, 0.0], [0.0, 0.0, 27.463639], [0.0, 0.0, 35.654883], [0.0, 0.0, 43.846127], [2.762, 2.762, 27.463639], [2.762, 2.762, 35.654883], [2.762, 2.762, 43.846127], [2.821153, 5.277481, 25.415828], [2.821153, 5.277481, 33.607072], [2.821153, 5.277481, 41.798316], [5.415234, 2.486985, 25.415828], [5.415234, 2.486985, 33.607072], [5.415234, 2.486985, 41.798316], [2.702847, 0.246519, 21.320206], [2.702847, 0.246519, 29.51145], [2.702847, 0.246519, 37.702694], [2.702847, 0.246519, 45.893938], [0.108766, 3.037015, 29.51145], [0.108766, 3.037015, 37.702694], [0.108766, 3.037015, 45.893938]]}, "structure_after_relaxing_A": {"symbols": ["O", "O", "O", "O", "O", "O", "O", "O", "O", "O", "O", "O", "O", "O", "O", "O", "O", "O", "O", "O", "O", "O", "O", "O", "O", "O", "O", "O", "O", "O", "O", "O", "O", "Ga", "Ga", "Ga", "Ga", "Ga", "Ga", "Ga", "Ga", "Ga", "Ga", "Ga", "La", "La", "La", "Bi", "Bi", "Bi", "La", "La", "Bi", "Bi", "Bi", "O", "O", "O", "O", "O", "O", "O", "O", "O", "O", "O", "O", "O", "O", "O", "O", "O", "O", "O", "O", "O", "O", "O", "O", "O", "O", "O", "O", "O", "O", "O", "O", "O", "O", "O", "O", "O", "O", "O", "Sc", "Sc", "Sc", "Sc", "Sc", "Sc", "Sc", "Sc", "Sc", "Sc", "Sc", "Sc", "Sc", "La", "La", "La", "Y", "Y", "Y", "La", "La", "La", "La", "Y", "Y", "Y"], "cell": [[5.524, 0.0, 0.0], [0.0, 5.524, 0.0], [0.0, 0.0, 47.941748]], "positions": [[1.059719, 1.606763, 47.457699], [1.173041, 1.588427, 7.430064], [1.178068, 1.578793, 15.179483], [3.931192, 1.172558, 8.028941], [3.939668, 1.176853, 15.779829], [1.559978, 4.377726, 47.510147], [1.592808, 4.351442, 7.476663], [1.587631, 4.344178, 15.223116], [4.350959, 3.935573, 8.075541], [4.345756, 3.935606, 15.81636], [0.433683, 0.154092, 1.911826], [0.384519, 0.153914, 9.691003], [0.388397, 0.146431, 17.444735], [2.302064, 2.812138, 1.965291], [2.308434, 2.808097, 9.691003], [2.301983, 2.79976, 17.439543], [1.179812, 1.581259, 4.215685], [1.173041, 1.588427, 11.951942], [1.157965, 1.59342, 19.715178], [3.937746, 1.158323, 3.59537], [3.931192, 1.172558, 11.353064], [3.937525, 1.185385, 19.063819], [1.603011, 4.348952, 4.167914], [1.592808, 4.351442, 11.905342], [1.60535, 4.355791, 19.657953], [4.375429, 3.920283, 3.542822], [4.350959, 3.935573, 11.306465], [4.344382, 3.938332, 19.009718], [5.141422, 5.364922, 5.810942], [5.139481, 5.370086, 13.567404], [3.221896, 2.715018, 5.813241], [3.215566, 2.715903, 13.567404], [3.26242, 2.681852, 21.309467], [-0.016228, -0.009048, -0.093233], [0.0, 0.0, 7.752802], [0.000902, -0.005217, 15.504832], [2.762, 2.762, 7.752802], [2.756355, 2.759783, 15.504388], [0.01986, -0.000905, 3.862044], [0.0, 0.0, 11.629203], [-0.021016, -0.027855, 19.386701], [2.76154, 2.7553, 3.884712], [2.762, 2.762, 11.629203], [2.78267, 2.772717, 19.372301], [2.825852, 5.329197, 1.945415], [2.804099, 5.341737, 9.691003], [2.795206, 5.341983, 17.432413], [5.522351, 2.52006, 1.946905], [5.508162, 2.518895, 9.691003], [5.488829, 2.510068, 17.417666], [2.725799, 0.182644, 5.820301], [2.719901, 0.182263, 13.567404], [0.022133, 3.009176, 5.81544], [0.015838, 3.005105, 13.567404], [0.037489, 2.90818, 21.258847], [1.077354, 1.709619, 22.886144], [1.080465, 1.686307, 31.014348], [1.081086, 1.683685, 39.199402], [3.897307, 1.141139, 23.80273], [3.872689, 1.1142, 32.008249], [3.8739, 1.120993, 40.205361], [3.903704, 1.046829, 0.240556], [1.780566, 4.536661, 23.079618], [1.651311, 4.4098, 31.110272], [1.647052, 4.410069, 39.301431], [4.459639, 3.843795, 23.921046], [4.443535, 3.837693, 32.104174], [4.435344, 3.84305, 40.298065], [4.450512, 3.894659, 0.316179], [0.515603, 0.292561, 25.433295], [0.519172, 0.286099, 33.607072], [0.514966, 0.29334, 41.800565], [2.088087, 2.881564, 25.435777], [2.080439, 2.890393, 33.607072], [2.065395, 2.884592, 41.791788], [1.086889, 1.689422, 28.017553], [1.080465, 1.686307, 36.199796], [1.058583, 1.697765, 44.421912], [3.884395, 1.13192, 27.020126], [3.872689, 1.1142, 35.205894], [3.859906, 1.111245, 43.401928], [1.649513, 4.413263, 27.922122], [1.651311, 4.4098, 36.103871], [1.661233, 4.427914, 44.262761], [4.442253, 3.849046, 26.924473], [4.443535, 3.837693, 35.10997], [4.429197, 3.841484, 43.305818], [5.100117, 5.407525, 21.311837], [5.003746, 5.241602, 29.517113], [5.004828, 5.237901, 37.702694], [5.03668, 5.254, 45.893517], [3.446466, 2.636946, 29.518116], [3.443561, 2.633607, 37.702694], [3.396119, 2.650935, 45.857916], [0.017705, -0.019157, 23.39666], [0.0, 0.0, 31.559261], [-0.002135, 0.003206, 39.751278], [2.741659, 2.775842, 23.418243], [2.762, 2.762, 31.559261], [2.756404, 2.761876, 39.747815], [2.789387, 2.749501, -0.086994], [0.000416, 0.00532, 27.474077], [0.0, 0.0, 35.654883], [-0.001448, 0.003391, 43.844773], [2.767015, 2.770879, 27.475611], [2.762, 2.762, 35.654883], [2.73145, 2.753409, 43.828101], [2.823789, 5.296773, 25.414895], [2.821153, 5.277481, 33.607072], [2.816336, 5.274071, 41.799092], [5.41457, 2.484635, 25.430503], [5.415234, 2.486985, 33.607072], [5.39647, 2.489491, 41.801133], [2.709717, 0.203201, 21.317129], [2.702958, 0.249994, 29.515545], [2.702847, 0.246519, 37.702694], [2.701524, 0.209936, 45.890912], [0.111298, 3.040092, 29.515728], [0.108766, 3.037015, 37.702694], [0.068309, 3.0346, 45.94455]]}}, "run_times": ["r²SCAN relaxation of a strained layer in the DFT code, 4 runs (20 atoms): 33 to 51 s each on 16 vCPUs (AMD EPYC).", "r²SCAN bands and permittivity of a strained layer in the DFT code, 2 runs (20 atoms): 105 to 143 s each on 16 vCPUs (AMD EPYC, Intel Xeon).", "r²SCAN, HSE06, dielectric-dependent hybrid and spin–orbit levels of a strained layer in the DFT code, 2 runs (20 atoms): 174 to 190 s each on 16 vCPUs (AMD EPYC).", "r²SCAN relaxation of the superlattice (120 atoms): 257 s on 16 vCPUs (Intel Xeon)."]}